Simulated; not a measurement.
{"formula": "KLi2TiCl6", "space_group": "P-1", "property": "effective masses", "method": {"name": "r²SCAN+U+rVV10 without spin–orbit coupling or phonons, as the bare bands' conductivity masses, averaged over each edge's carriers at 300 K", "program": "The DFT code and BoltzTraP2 26.3.1"}, "notes": ["A carrier's mass is the harmonic mean over directions.", "The distance to the next band is the least at one k-point, among the states within 0.1 eV of the edge.", "A density-of-states mass is that of one band with both spins which would hold as many carriers.", "The moments are held in their order, which a real crystal may have lost at 300 K. Another order, even of nearly the same energy, can halve or double a heavy mass.", "Values are capped at 50 mₑ. A heavier mass is only rough, and the interpolation's noise can make it far too light.", "These masses can depend strongly on the U, and with the same U two codes differed by a quarter in one of our tests. Real carriers in such a crystal may hop as small polarons, which are left out.", "Coordinates of k are in the reciprocal axes of the conventional cell.", "The remaining notes are on the crystal's structure and ground state.", "The crystal's structure is within 0.1 Å of space group R-3.", "In our tests on five chlorides and bromides, the gap in r²SCAN with a U was up to 1.5 eV too narrow.", "r²SCAN+U+rVV10 can choose the wrong magnetic order, or give one to a crystal that really has none.", "A U can give moments to a compound with one d electron that really has none, as it does the metal SrVO₃, and VO₂, whose ions really pair.", "With a U, an order of the d orbitals can distort a crystal far more than it really does."], "caution": "Some of these results are doubtful; see the notes after them.", "structure": {"cell": {"a": 6.247, "b": 6.259, "c": 8.135, "alpha": 67.6, "beta": 67.48, "gamma": 60.48}, "sites": [["K", "1a", 0, 0, 0], ["Li", "2i", 0.1696, 0.17, 0.4863], ["Ti", "1h", 0.5, 0.5, 0.5], ["Cl", "2i", 0.1162, 0.439, 0.6906], ["Cl", "2i", 0.242, 0.8845, 0.3102], ["Cl", "2i", 0.4365, 0.756, 0.6902]], "relaxed_in": "r²SCAN+U+rVV10 (U = 1.4 eV on Ti)", "starting_structure": "a calculated one from the Alexandria database"}, "values": {"electron_mass_mₑ": 8.7, "electron_masses_by_direction_mₑ": {"at 14° from the normal to the bc plane": 5.8, "at 5° from b": 6.0, "normal to the ab plane": "over 50"}, "electron_density_of_states_mass_mₑ": 5.3, "effective_density_of_conduction_states_at_300_K_per_cm3": 3.1e+20, "conduction_bottom_at": "zone-boundary point k = (0.5, 0.5, 0)", "distance_to_the_next_conduction_band_of_its_spin_eV": 0.05, "distance_to_the_conduction_bottom_of_the_other_spin_eV": 0.64, "hole_mass_mₑ": 10, "hole_masses_by_direction_mₑ": {"along [1−10]": 3.9, "at 3° from [110]": 34, "at 3° from the normal to the ab plane": "over 50"}, "hole_density_of_states_mass_mₑ": 5.9, "effective_density_of_valence_states_at_300_K_per_cm3": 3.6e+20, "valence_top_at": "zone-boundary point k = (0.5, 0.5, 0.5)", "distance_to_the_next_valence_band_of_its_spin_eV": 1.71, "distance_to_the_valence_top_of_the_other_spin_eV": 1.78}, "ground_state": {"method": "r²SCAN+U+rVV10", "program": "dft", "energy_above_hull_meV_per_atom": 10, "magnetic_order": "ferromagnetic", "kind_of_order_is_decided_in_this_method": false}, "notes_on_the_results": {"notes": ["The conduction band comes within 0.02 eV of its bottom at the zone-boundary point k = (0.5, 0.5, 0.5) too.", "Electrons, whose edge lies at the zone-boundary point k = (0.5, 0.5, 0): 5.80 mₑ at 14° from the normal to the bc plane, 6.00 at 5° from b and 220 normal to the ab plane, with a harmonic mean of 8.73. Their band comes within 0.02 eV of that edge at the zone-boundary point k = (0.5, 0.5, 0.5), where the gap counts as direct. Their density-of-states mass, that of one band with both spins which would hold as many carriers as all their valleys do, is 5.31 mₑ. At the edge's own wavevector, the next band of its spin lies 0.16 eV higher. Among the states within 0.1 eV of the edge, that vertical distance falls to about 0.05 eV. The other spin's edge lies about 0.64 eV higher.", "Holes, whose edge lies at the zone-boundary point k = (0.5, 0.5, 0.5): 3.88 mₑ along [1−10], 33.9 at 3° from [110] and 84 at 3° from the normal to the ab plane, with a harmonic mean of 10.0. Their density-of-states mass, that of one band with both spins which would hold as many carriers as all their valleys do, is 5.92 mₑ. At the edge's own wavevector, the next band of its spin lies 1.93 eV lower. Among the states within 0.1 eV of the edge, that vertical distance falls to about 1.71 eV. The other spin's edge lies about 1.78 eV lower.", "The remaining notes are on the crystal's structure and ground state.", "The crystal's relaxation began in space group R-3 with 10 atoms in the primitive cell, and didn't keep that symmetry.", "The magnetic order is undecided, since the lowest states are too close to rank with confidence.", "The gap depends on the order: in r²SCAN+U+rVV10 and on the same k-points, another state, with opposed spins and no net moment, has a gap that is 0.15 eV wider."], "on_the_method": {"known_error": "We have no test on magnets or on bands as narrow as its electrons' and holes', whose masses depend strongly on the functional and the U, and whose real carriers often hop as small polarons."}}, "run_times": {"this_property": ["r²SCAN+U+rVV10 single point with band energies, 4 runs (10 atoms, 180 k-points, spin-polarised): from 14 s (bands at 123 k-points) to 43 s (bands at 320 k-points) on 16 vCPUs, summing to 1.7 min.", "BoltzTraP2, band interpolation and Boltzmann transport (10 atoms, 3 bands, 333 irreducible k-points): 3 s on 4 vCPUs (Intel Xeon).", "Together these used 28 vCPU-minutes."]}}